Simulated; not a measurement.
{"formula": "FeIn2Te4", "space_group": "I-4", "property": "refractive index and optical absorption", "method": {"name": "r²SCAN+rVV10 by independent particles, moved to HSE06's gap, without excitons, local fields, phonons or spin–orbit coupling", "program": "dft", "known_error": "We have no test on magnets, and in our tests on 54 other crystals with direct gaps over 1.2 eV, it missed the refractive index measured below the gap by 3% on average."}, "notes": ["HSE06 can open a false gap in a magnetic chalcogenide, pnictide or intermetallic compound of V, Cr, Fe, Co or Ni that is really a metal, or make a real gap far too wide: in one of our tests three times the measured one.", "The onsets share the error of HSE06's gap. In our tests on 44 magnetic insulators of 3d metals, HSE06 missed the measured gap, mostly an edge of absorption, by 0.7 eV on average, and was usually too wide.", "The remaining notes are on the crystal's structure and ground state.", "Without a U, the gap in r²SCAN+rVV10 of a compound with moments on an open d shell can be several times too narrow.", "r²SCAN+rVV10 can choose the wrong magnetic order, or give one to a crystal that really has none."], "caution": "Some of these results are doubtful; see the notes after them.", "structure": {"cell": {"a": 6.185, "c": 12.226}, "sites": [["Fe", "2a", 0, 0, 0], ["In", "2b", 0, 0, 0.5], ["In", "2c", 0, 0.5, 0.25], ["Te", "8g", 0.2124, 0.2625, 0.8688]], "relaxed_in": "r²SCAN+rVV10", "starting_structure": "a calculated one from the Alexandria database"}, "values": {"refractive_index_at_long_wavelengths": 2.82, "electronic_permittivity": 7.93, "refractive_index_at_589_nm": 3.2, "refractive_index_at_589_nm_by_polarisation": {"across c": 3.26, "along c": 3.08}, "birefringence_at_long_wavelengths": 0.068, "birefringence_at_589_nm": 0.209, "abbe_number": null, "onset_of_direct_absorption_at_1_per_μm_eV": 1.97, "onset_above_band_gap_eV": 0.36, "onset_of_direct_absorption_at_10_per_μm_eV": 2.56, "direct_absorption_at_589_nm_per_μm": 5.8, "efficiency_of_an_ideal_solar_cell_0.5_μm_thick_by_direct_absorption_percent": 18.1}, "ground_state": {"method": "r²SCAN+rVV10", "program": "dft", "energy_above_hull_meV_per_atom": 34, "magnetic_order": "antiferromagnetic"}, "notes_on_the_results": {"notes": ["Every transition is moved up by 1.24 eV, which makes the least direct gap 1.95 eV, as in HSE06. The band gap in HSE06 is 1.61 eV, and without phonons nothing is absorbed between the two.", "The transition across r²SCAN+rVV10's least direct gap is weak: its Kane energy 2|p|²/m is 0.03 eV, as a mean over polarisations (0.01 across c and 0.07 along c). The first transition at that point whose mean Kane energy is 1 eV or more lies 2.42 eV higher.", "The polarisations' onsets lie close together: their spread, from where one reaches 1 per μm to where all do, is 0.06 eV.", "Up to 9 eV, the mean ε₂, smoothed by 0.1 eV, has peaks of 1.3 at 2.1 eV, 9.2 at 3.9 eV and 11 at 5.8 eV.", "Light of 589 nm lies above the direct gap, so the index there is the real part of a complex one, which we haven't tested and which can change fast with the wavelength. The mean index rises by 0.3432 from 656 to 486 nm, for an Abbe number of 6.4, which doesn't count, since the crystal absorbs at or near those wavelengths.", "Sunlight (AM1.5G) offers 25.1 mA/cm² above the band gap of 1.61 eV, of which a film 500 nm thick on a mirror, with no reflection at its front, absorbs 15.2 by direct transitions. With only the radiative loss of a perfect absorber with that gap, a film's efficiency would be 18.1%. With so indirect a gap a real film also absorbs with a phonon's help, as silicon does, and could be far more efficient. That is as uncertain as the absorption near the edge.", "The shift exceeds the gap that it corrects, so the strength of the absorption near the edge is uncertain. Where that absorption is strong, the index is uncertain too, even at long wavelengths. In a magnet one shift for all transitions is crude, and those within an ion's own shell, which colour many such crystals, are missing. Its magnetic order, with its orbitals, has less symmetry than the given structure, and so adds to any difference between polarisations. Domains, or warmth, would average that part out. If p, d or f levels of Te form a band edge, spin–orbit coupling mixes them, which can brighten a weak or forbidden transition, though not one that parity forbids.", "The order of its spins splits polarisations that the given structure makes alike, so the spread of the onsets is unsure, and the birefringence may owe something to that order.", "The remaining notes are on the crystal's structure and ground state.", "Another structure of this formula, one built by analogy with a form of MnIn₂Te₄, in space group I-42m, lies 6 meV per atom below the crystal.", "In its magnetic order, a distortion strains the crystal by up to 0.6% and shifts atoms by up to 0.02 Å, which is averaged out in the structure that is given."]}, "run_times": {"this_property": ["HSE06 single point with band energies (14 atoms, 18 k-points, bands at 8 k-points, spin-polarised): 85 s on 16 vCPUs (AMD EPYC).", "r²SCAN+rVV10 single point with independent-particle optics (14 atoms, 108 k-points, 197 bands, k·p interpolation between the k-points, spin-polarised): 4.0 min on 16 vCPUs (AMD EPYC).", "r²SCAN+rVV10 single point with independent-particle optics (14 atoms, 108 k-points, 1 k-point for the optics, 34 empty bands, spin-polarised): 2.3 min on 16 vCPUs (AMD EPYC).", "Together these used 2.1 vCPU-hours."]}}